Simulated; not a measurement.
{"formula": "LaZrF7", "space_group": "P2_1", "property": "orbital make-up of the electronic states", "method": {"name": "r²SCAN, with Löwdin's projections of the states", "program": "our DFT code", "known_error": "In our tests on 61 crystals, our DFT code and VASP agreed within 0.05 eV on a centre and 1 point on a share nine times in ten, but another choice of orbitals often changes a share by 10 to 60% of itself, and typically moves a centre by 0.1 eV, or by 0.3 for an early metal's d and 0.7 for a metal's p."}, "notes": ["Our DFT code projects the states on free atoms' orbitals, made orthogonal by Löwdin's method, and our own script averages over energy, so counts and shares are approximate.", "A shell's centre is the mean energy of the middle 80% of its filled states, over all its element's atoms, and its marks are the means around their 10% and 90% points. Its count includes its share of the bonds, so a formally empty shell has one too.", "What a shell has below the lowest energy that is counted, as in the 2s bands of N, O and F, is left out, so its count can be short.", "Energies are from the valence-band top, and states are counted down to −12 eV. A shell may have gaps between its marks, so its centre is a mean and needn't be a level. Weight in a distant band can pull a mark far out, and the centre too.", "The shares of the highest filled and the lowest empty state are means over any states that are degenerate with them. Those within 0.3 eV can differ, since a flatter band nearby can outweigh that state.", "The rest of the states lies in shells that aren't named, such as most elements' outer s, or in no orbital, as between the atoms. Most metals' empty p shells aren't projected on, so their neighbours' counts and shares take in part of that weight.", "The d shell of La is wide enough to take in part of the neighbours' states, so its weight in the filled states can be too high.", "The f shell of La is empty in the free atom, so its count is mixed in from other states, and its weight in the filled states depends much on the projection.", "r²SCAN puts the empty f levels of La too low, so their share of the lowest empty states can be too high.", "The remaining notes are on the crystal's structure and ground state.", "The gap of a halide in r²SCAN is typically 25 to 35% too narrow, by our tests."], "values": {"filled_shells": {"La 5d": {"electrons_per_atom": 0.8, "centre_eV": -1.99, "lower_mark_eV": -3.2, "upper_mark_eV": -0.7}, "La 4f": {"electrons_per_atom": 0.2, "centre_eV": -1.24, "lower_mark_eV": -2.6, "upper_mark_eV": -0.3}, "Zr 4d": {"electrons_per_atom": 1.5, "centre_eV": -2.54, "lower_mark_eV": -3.2, "upper_mark_eV": -1.8}, "F 2p": {"electrons_per_atom": 5.5, "centre_eV": -1.37, "lower_mark_eV": -2.8, "upper_mark_eV": -0.4}}, "shares_within_0.3_eV_of_the_valence_band_top_percent": {"F 2p": 98, "La 5d": 1, "La 4f": 1, "the rest": 1}, "shares_within_0.3_eV_of_the_conduction_band_bottom_percent": {"Zr 4d": 58, "La 4f": 29, "F 2p": 8, "La 5d": 4, "the rest": 2}, "shares_of_the_highest_filled_state_percent": {"F 2p": 99, "the rest": 1}, "shares_of_the_lowest_empty_state_percent": {"Zr 4d": 62, "La 4f": 18, "La 5d": 12, "F 2p": 6, "the rest": 2}}, "structure": {"cell": {"a": 6.36, "b": 5.91, "c": 8.548, "beta": 102.51}, "sites": [["La", "2a", 0.1581, 0, 0.1877], ["Zr", "2a", 0.3103, 0.0101, 0.7234], ["F", "2a", 0.0711, 0.7832, 0.7127], ["F", "2a", 0.0617, 0.6778, 0.0288], ["F", "2a", 0.1028, 0.2722, 0.7074], ["F", "2a", 0.2636, 1.0009, 0.4834], ["F", "2a", 0.3536, 0.019, 0.9637], ["F", "2a", 0.4579, 0.7449, 0.2696], ["F", "2a", 0.4552, 0.2734, 0.2564]], "relaxed_in": "r²SCAN", "starting_structure": "a calculated one from the Materials Project"}, "ground_state": {"method": "r²SCAN", "program": "our DFT code", "energy_above_hull_meV_per_atom": 33, "magnetic_order": "none"}, "run_times": {"this_property": ["Our DFT code, r²SCAN single point with density of states (18 atoms, 60 k-points, 630-point k-mesh for the density of states): 69 s on 16 vCPUs (AMD EPYC)."]}}